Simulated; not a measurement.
{"formula": "TaNiIrGa", "space_group": "I-4m2", "property": "orbital make-up of the electronic states", "method": {"name": "r²SCAN, with Löwdin's projections of the states", "program": "our DFT code", "known_error": "In our tests on 61 crystals, our DFT code and VASP agreed within 0.05 eV on a centre and 1 point on a share nine times in ten, but another choice of orbitals often changes a share by 10 to 60% of itself, and typically moves a centre by 0.1 eV, or by 0.3 for an early metal's d and 0.7 for a metal's p."}, "notes": ["Our DFT code projects the states on free atoms' orbitals, made orthogonal by Löwdin's method, and our own script averages over energy, so counts and shares are approximate.", "A shell's centre is the mean energy of the middle 80% of its filled states, over all its element's atoms, and its marks are the means around their 10% and 90% points. Its count includes its share of the bonds, so a formally empty shell has one too.", "Energies are from the Fermi level, and states are counted down to −12 eV, or −17 for Ta 5d, Ga 4s and Ga 4p. A shell may have gaps between its marks, so its centre is a mean and needn't be a level. Weight in a distant band can pull a mark far out, and the centre too.", "Densities of states are of both spins, and are converged to about 5%, except beside narrow peaks and in dips. Those at the Fermi level are averaged over about 0.1 eV, so beside a steep edge they take in its tail.", "The rest of the states lies in shells that aren't named, such as most elements' outer s, or in no orbital, as between the atoms. Most metals' empty p shells aren't projected on, so their neighbours' counts and shares take in part of that weight.", "These states are calculated without spin–orbit coupling, which would split Ir 5d and Ta 5d.", "The remaining notes are on the crystal's structure and ground state.", "r²SCAN can give a metal moments that are too large, or that the real one lacks, and can choose the wrong order."], "values": {"filled_shells": {"Ta 5d": {"electrons_per_atom": 4.0, "centre_eV": -3.47, "lower_mark_eV": -6.5, "upper_mark_eV": -0.7}, "Ni 3d": {"electrons_per_atom": 8.8, "centre_eV": -2.45, "lower_mark_eV": -4.3, "upper_mark_eV": -1.2}, "Ir 5d": {"electrons_per_atom": 7.9, "centre_eV": -3.72, "lower_mark_eV": -5.7, "upper_mark_eV": -1.6}, "Ga 4s": {"electrons_per_atom": 1.1, "centre_eV": -8.09, "lower_mark_eV": -9.9, "upper_mark_eV": -3.2}, "Ga 4p": {"electrons_per_atom": 2.6, "centre_eV": -4.27, "lower_mark_eV": -7.1, "upper_mark_eV": -1.0}}, "states_at_the_fermi_level_per_eV_per_atom": 0.1, "mean_states_per_eV_per_atom_in_ranges_from_the_fermi_level": {"−1.5 to 0 eV": 0.52, "−0.3 to 0 eV": 0.41, "0 to 0.3 eV": 0.046, "0 to 1.5 eV": 0.54}, "shares_at_the_fermi_level_percent": {"Ni 3d": 30, "Ta 5d": 24, "Ir 5d": 21, "Ga 4p": 16, "the rest": 8}, "states_at_the_fermi_level_per_eV_per_atom_of_its_element": {"Ta 5d": 0.099, "Ni 3d": 0.13, "Ir 5d": 0.088, "Ga 4s": 0.001, "Ga 4p": 0.068}}, "structure": {"cell": {"a": 4.017, "c": 7.048}, "sites": [["Ta", "2a", 0, 0, 0], ["Ni", "2c", 0, 0.5, 0.25], ["Ir", "2d", 0, 0.5, 0.75], ["Ga", "2b", 0, 0, 0.5]], "relaxed_in": "r²SCAN", "starting_structure": "a calculated one from the Alexandria database"}, "ground_state": {"method": "r²SCAN", "program": "our DFT code", "energy_above_hull_meV_per_atom": 34, "magnetic_order": "ferromagnetic"}, "notes_on_the_results": {"notes": ["Within 1.5 eV of the Fermi level the density of states, per eV and atom and averaged over about 0.1 eV, is highest (1.17) at +1.40 eV. Within 1.5 eV of the Fermi level it is lowest (0.042) at +0.15 eV."]}, "run_times": {"this_property": ["Our DFT code, r²SCAN single point with density of states (4 atoms, 10×10×10 k-mesh, 19×19×19 k-mesh for the density of states, spin-polarised): 44 s on 16 vCPUs (AMD EPYC)."]}}